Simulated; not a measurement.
{"material": "amorphous Y₀.₆Hf₀.₄O₁.₇ on Ge", "family": "amorphous insulators on silicon, germanium and other cubic channels", "design": {"channel": "Ge", "host": "Y", "guest": "Hf", "share": 0.4, "nitrogen": 0}, "what": "one cell of amorphous Y₀.₆Hf₀.₄O₁.₇", "formula": "Hf15Y22O63", "method": "Quenched from the melt with the learned potential PET-MAD, which also gave the vibrations, and relaxed with its cell in r²SCAN (our DFT code). The gap with vibrations is from one snapshot, so its difference from the gap at rest is noisy. A gap is at Γ. It passes over one filled level for every 20 anions, and up to as many empty ones that are spread over fewer than ten atoms. The optical permittivity is from r²SCAN in VASP.", "check_against_measurements": {"summary": "This method failed its check, against internal photoemission from one group on 12 channels and photoemission from seven groups on silicon. Between channels, a change in the insulator's conduction edge over the channel's valence edge was 0.68 eV off (root mean square), where 0.5 was allowed and predicting no change gives 0.70. A change of insulator was 0.69 eV off for electrons, against 0.64, and 0.87 for holes, against 0.92. Without silica, both were about twice as far off as predicting no change. Against internal photoemission, the conduction edges of insulators other than silica lay 0.5 eV too low on silicon, on average, and 0.5 eV too high on germanium. Barriers for holes were 0.7 eV too high on average, and Al₂O₃'s and HfO₂'s on silicon 0.9 to 2.3 eV too high. Nine of the alloy channels weren't compared, SiGe among them. The channel's gap, which the barrier for electrons subtracts, is unchecked, as are the density, the permittivity and the bonds.", "properties": {}}, "caveats": ["By our own rule, a cell is partly crystallised if its cations' strongest Bragg peak is over half a perfect crystal's. Glassy ones have 0.15 to 0.4 of it, and some lie between.", "The hybrid's gaps of these glasses can miss those of real films by about 2 eV either way. Silica's is 9.9 eV against a measured 8.9 (Afanas'ev and Stesmans, 2000)."], "quench_ps": 13.8, "partly_crystallised": false, "density_g_cm3": 6.708, "optical_permittivity_zz": 3.956, "gap_ev": {"r2scan": 4.651, "hse06": 5.651, "dielectric_dependent_pbe0": 6.419, "dielectric_dependent_pbe0_with_vibrations": 6.262}, "cations": {"Hf": {"anions_around": 6.2, "median_bond_angstrom": 2.094}, "Y": {"anions_around": 6.727, "median_bond_angstrom": 2.308}}, "largest_force_left_ev_angstrom": 0.028, "structure_from_learned_potential": {"lattice_angstrom": [[11.187, 0.0, 0.0], [0.0, 11.187, 0.0], [0.0, 0.0, 11.187]], "sites_fractional": [["Hf", 0.6951, 0.7237, 0.0222], ["O", 0.1957, 0.0259, 0.7659], ["O", 0.8775, 0.7447, 0.1889], ["Y", 0.4483, 0.717, 0.4629], ["Hf", 0.5228, 0.331, 0.7096], ["Y", 0.4698, 0.5964, 0.1468], ["Y", 0.234, 0.4727, 0.9282], ["Y", 0.9951, 0.2691, 0.04], ["O", 0.8872, 0.4566, 0.8479], ["O", 0.8962, 0.2131, 0.6455], ["O", 0.7983, 0.5159, 0.112], ["Y", 0.4704, 0.938, 0.1729], ["O", 0.3214, 0.3225, 0.016], ["O", 0.0529, 0.4378, 0.1219], ["O", 0.7462, 0.3947, 0.3641], ["Y", 0.7188, 0.425, 0.9326], ["Y", 0.7477, 0.8819, 0.2724], ["O", 0.8848, 0.4497, 0.562], ["Hf", 0.4765, 0.4168, 0.3742], ["Y", 0.0058, 0.3535, 0.7182], ["O", 0.535, 0.0243, 0.6256], ["O", 0.3478, 0.6496, 0.6184], ["O", 0.3757, 0.569, 0.3324], ["O", 0.6407, 0.2742, 0.8334], ["Y", 0.8932, 0.8477, 0.5628], ["Hf", 0.9616, 0.5966, 0.0943], ["O", 0.3061, 0.339, 0.3072], ["O", 0.1506, 0.4743, 0.4547], ["Y", 0.7547, 0.5822, 0.2983], ["Hf", 0.1802, 0.0295, 0.1195], ["Hf", 0.0095, 0.5717, 0.5092], ["O", 0.6158, 0.4943, 0.7313], ["Y", 0.1908, 0.4991, 0.2599], ["O", 0.656, 0.2505, 0.5876], ["Hf", 0.0463, 0.9791, 0.8616], ["Hf", 0.7294, 0.0661, 0.0209], ["O", 0.9165, 0.9226, 0.3741], ["Hf", 0.3572, 0.0328, 0.6588], ["O", 0.7571, 0.9452, 0.6559], ["O", 0.6236, 0.7673, 0.8651], ["Hf", 0.8215, 0.2901, 0.4927], ["O", 0.84, 0.0524, 0.1743], ["O", 0.388, 0.7839, 0.0855], ["O", 0.9782, 0.26, 0.4013], ["O", 0.9689, 0.5828, 0.3292], ["Y", 0.1807, 0.2437, 0.4466], ["Y", 0.4839, 0.6336, 0.7959], ["O", 0.2842, 0.8888, 0.5562], ["O", 0.3337, 0.0716, 0.0331], ["O", 0.5286, 0.2431, 0.3334], ["O", 0.5825, 0.5778, 0.9803], ["O", 0.0304, 0.8343, 0.7508], ["Y", 0.4064, 0.2316, 0.1599], ["O", 0.6286, 0.7054, 0.1985], ["O", 0.1043, 0.0632, 0.4292], ["Y", 0.9589, 0.6429, 0.8064], ["Hf", 0.2281, 0.7307, 0.033], ["O", 0.1342, 0.907, 0.2528], ["O", 0.343, 0.1035, 0.489], ["O", 0.2883, 0.562, 0.0912], ["O", 0.8808, 0.6689, 0.6321], ["O", 0.4375, 0.3783, 0.5464], ["O", 0.7798, 0.7349, 0.4285], ["O", 0.2937, 0.6753, 0.8705], ["O", 0.5853, 0.1313, 0.1146], ["O", 0.7733, 0.1455, 0.3848], ["Y", 0.7474, 0.1299, 0.7371], ["O", 0.5859, 0.5625, 0.4302], ["Hf", 0.9542, 0.0969, 0.3225], ["Hf", 0.257, 0.963, 0.3935], ["O", 0.8573, 0.6926, 0.962], ["Hf", 0.0158, 0.7752, 0.3048], ["O", 0.5804, 0.7366, 0.6296], ["Y", 0.2737, 0.4677, 0.6163], ["O", 0.8843, 0.0583, 0.8876], ["O", 0.0623, 0.7474, 0.4791], ["O", 0.109, 0.3263, 0.8822], ["Y", 0.2672, 0.1906, 0.884], ["O", 0.1727, 0.2974, 0.6293], ["O", 0.13, 0.8865, 0.9976], ["Y", 0.7058, 0.5929, 0.5851], ["O", 0.0973, 0.5505, 0.6845], ["O", 0.6441, 0.0178, 0.8666], ["O", 0.0721, 0.1574, 0.1948], ["O", 0.6736, 0.8992, 0.0804], ["O", 0.5441, 0.4173, 0.1944], ["O", 0.1037, 0.1137, 0.9748], ["O", 0.1141, 0.6824, 0.1798], ["Hf", 0.5969, 0.8923, 0.7381], ["O", 0.3825, 0.4432, 0.7858], ["O", 0.4033, 0.1904, 0.7419], ["Y", 0.695, 0.2716, 0.2219], ["O", 0.3746, 0.8403, 0.3324], ["O", 0.585, 0.9569, 0.3325], ["O", 0.3168, 0.0645, 0.25], ["Y", 0.5738, 0.1046, 0.4547], ["O", 0.4091, 0.8799, 0.7566], ["O", 0.0845, 0.6189, 0.9572], ["Y", 0.2322, 0.781, 0.7067], ["O", 0.7926, 0.2575, 0.0415]]}, "structure_after_r2scan": {"lattice_angstrom": [[10.926, 0.094, 0.067], [0.094, 11.243, -0.083], [0.067, -0.083, 11.371]], "sites_fractional": [["Hf", 0.681, 0.7302, 0.0157], ["O", 0.1925, 0.0254, 0.7626], ["O", 0.8742, 0.7336, 0.1881], ["Y", 0.4395, 0.726, 0.4701], ["Hf", 0.5271, 0.334, 0.7096], ["Y", 0.4647, 0.6079, 0.1594], ["Y", 0.2385, 0.464, 0.935], ["Y", 0.9993, 0.2701, 0.034], ["O", 0.8958, 0.4466, 0.856], ["O", 0.9004, 0.2131, 0.6412], ["O", 0.8099, 0.4858, 0.1264], ["Y", 0.4667, 0.9373, 0.1709], ["O", 0.3325, 0.3142, 0.0163], ["O", 0.0679, 0.434, 0.113], ["O", 0.7295, 0.4015, 0.3831], ["Y", 0.7219, 0.4273, 0.9392], ["Y", 0.7457, 0.8833, 0.2623], ["O", 0.8836, 0.4487, 0.5639], ["Hf", 0.4801, 0.4259, 0.3754], ["Y", 0.0122, 0.3495, 0.7182], ["O", 0.5332, 0.0147, 0.6112], ["O", 0.3468, 0.6512, 0.625], ["O", 0.3677, 0.5729, 0.3369], ["O", 0.6453, 0.281, 0.8333], ["Y", 0.8929, 0.8452, 0.5607], ["Hf", 0.9606, 0.5869, 0.0945], ["O", 0.3067, 0.3429, 0.3068], ["O", 0.1527, 0.4717, 0.458], ["Y", 0.7482, 0.5809, 0.295], ["Hf", 0.1765, 0.0237, 0.1213], ["Hf", 0.0077, 0.5704, 0.51], ["O", 0.6202, 0.4966, 0.728], ["Y", 0.1867, 0.5015, 0.2639], ["O", 0.6561, 0.2434, 0.5906], ["Hf", 0.0479, 0.9793, 0.8641], ["Hf", 0.7276, 0.0716, 0.0208], ["O", 0.9093, 0.9207, 0.3729], ["Hf", 0.3552, 0.039, 0.65], ["O", 0.7615, 0.9477, 0.66], ["O", 0.6158, 0.7719, 0.8618], ["Hf", 0.8214, 0.2903, 0.4947], ["O", 0.8416, 0.0422, 0.1699], ["O", 0.3845, 0.7856, 0.0839], ["O", 0.976, 0.2618, 0.3945], ["O", 0.9778, 0.5744, 0.328], ["Y", 0.1801, 0.2466, 0.4415], ["Y", 0.484, 0.6331, 0.7942], ["O", 0.2869, 0.8876, 0.5514], ["O", 0.3391, 0.0613, 0.0412], ["O", 0.529, 0.2514, 0.3288], ["O", 0.5777, 0.5821, 0.9847], ["O", 0.0322, 0.8285, 0.7616], ["Y", 0.4025, 0.2271, 0.1678], ["O", 0.6282, 0.7149, 0.195], ["O", 0.0982, 0.0638, 0.4304], ["Y", 0.9573, 0.6391, 0.8076], ["Hf", 0.2245, 0.7266, 0.0302], ["O", 0.1259, 0.9064, 0.254], ["O", 0.3418, 0.1039, 0.4829], ["O", 0.2907, 0.5617, 0.0914], ["O", 0.8775, 0.671, 0.6367], ["O", 0.4479, 0.3868, 0.5463], ["O", 0.7972, 0.7232, 0.4264], ["O", 0.2922, 0.6777, 0.8693], ["O", 0.5872, 0.1438, 0.1167], ["O", 0.7722, 0.152, 0.3785], ["Y", 0.7522, 0.1317, 0.7385], ["O", 0.5803, 0.5815, 0.4267], ["Hf", 0.9517, 0.094, 0.3193], ["Hf", 0.253, 0.9619, 0.3919], ["O", 0.8407, 0.6658, 0.9651], ["Hf", 0.0099, 0.768, 0.3066], ["O", 0.5815, 0.7399, 0.6311], ["Y", 0.2743, 0.469, 0.6185], ["O", 0.8857, 0.0646, 0.887], ["O", 0.0637, 0.7438, 0.4771], ["O", 0.1218, 0.3159, 0.8771], ["Y", 0.2819, 0.1782, 0.8914], ["O", 0.1787, 0.2963, 0.6212], ["O", 0.1262, 0.8843, 0.9994], ["Y", 0.7051, 0.5907, 0.579], ["O", 0.0906, 0.543, 0.6834], ["O", 0.6424, 0.0231, 0.8655], ["O", 0.0687, 0.1566, 0.1921], ["O", 0.6663, 0.9056, 0.0761], ["O", 0.56, 0.4391, 0.2063], ["O", 0.1097, 0.1096, 0.9768], ["O", 0.1113, 0.6812, 0.1778], ["Hf", 0.5956, 0.8971, 0.7365], ["O", 0.3834, 0.4439, 0.786], ["O", 0.4079, 0.1904, 0.7371], ["Y", 0.7003, 0.2857, 0.2222], ["O", 0.3733, 0.8383, 0.3274], ["O", 0.5831, 0.9646, 0.3273], ["O", 0.3106, 0.0641, 0.2531], ["Y", 0.571, 0.1113, 0.4492], ["O", 0.4053, 0.8928, 0.7569], ["O", 0.0823, 0.6149, 0.9575], ["Y", 0.2358, 0.7912, 0.7122], ["O", 0.7942, 0.2538, 0.0411]]}, "run_times": ["r²SCAN and HSE06 on the channel's crystal in our DFT code (8 atoms): 44 s on 16 vCPUs (Intel Xeon).", "melt, quench and vibrations of the glass with PET-MAD, 6 runs (100 atoms): 817 to 2,435 s each on 4 vCPUs (AMD EPYC, Intel Xeon).", "r²SCAN relaxation of the glass in our DFT code, 6 runs (100 atoms): 162 to 617 s each on 16 vCPUs (AMD EPYC, Intel Xeon).", "levels of the glass in our DFT code, once with HSE06 and twice with dielectric-dependent PBE0, 6 runs (100 atoms): 438 to 1,400 s each on 16 vCPUs (AMD EPYC, Intel Xeon).", "melt and quench of the insulator on the channel with PET-MAD, 10 runs (220 atoms): 492 to 1,293 s each on 16 vCPUs (AMD EPYC, Intel Xeon).", "r²SCAN relaxation of the stack in our DFT code, 10 runs (220 atoms): 246 to 796 s each on 16 vCPUs (AMD EPYC, Intel Xeon)."]}